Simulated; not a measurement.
{"formula": "ZnTaO3F", "space_group": "P-1", "property": "point defect", "of": {"defect": "O vacancy", "site": ["O", "2i", 0.2431, 0.3097, 0.4955]}, "method": {"name": "r²SCAN supercell at one k-point, searched from several starting structures in PBEsol, corrected for its size, and set against HSE06's band edges", "program": "VASP 6.6.1, with our DFT code for the band edges and the permittivity, our DFT code for the search for higher spins, and pydefect 0.10.1 for the correction", "known_error": "Seven anion vacancies' levels were 0.6 eV from measured ones on average; formation energies were 0.5 eV off for Schottky and Frenkel pairs, nearly all in halides, and a like calculation of neutral oxygen vacancies was 0.8 eV off."}, "notes": ["The remaining notes are on the crystal's structure and ground state.", "In a wide-gap oxide of Ti, V, Nb, Ta, Mo or W, the gap in r²SCAN is typically 0 to 15% below the measured edge of absorption, by our tests."], "caution": "Some of these results are doubtful; see the notes after them.", "values": {"host_band_gap_eV": 5.98, "stable_charges": [2, 0, -1, -2], "further_charges_may_be_stable": true, "transition_levels": [{"charges": "+2/0", "above_valence_band_eV": 4.11, "below_conduction_band_eV": 1.87}, {"charges": "0/-1", "above_valence_band_eV": 4.82, "below_conduction_band_eV": 1.16}, {"charges": "-1/-2", "above_valence_band_eV": 5.84, "below_conduction_band_eV": 0.13}], "formation_energy_with_fermi_level_at_valence_band_top_eV": {"+2": -5.97, "+1": -1.44, "0": 2.24, "-1": 7.06, "-2": 12.91}, "formation_energy_with_fermi_level_in_mid_gap_eV": 0.0, "growth_for_these_energies": {"favours_the_defect": "most", "chemical_potentials_from_elements_at_0_K_eV": {"O": -3.33}, "in_equilibrium_with": ["the phases into which the crystal would decompose, in its place", "elemental Zn", "solid ZnF₂ from the Materials Project", "solid ZnTa₂O₆ from the Materials Project", "solid TaO₂F from our own calculations"]}, "opposite_growth": {"chemical_potentials_from_elements_at_0_K_eV": {"O": -1.1}, "in_equilibrium_with": ["the phases into which the crystal would decompose, in its place", "O₂ gas at 1000 K and 1 bar"], "adds_to_formation_energy_eV": 2.23}, "unpaired_electrons": {"+2": 0, "0": 0, "-1": 1, "-2": 2}, "capture_of_a_carrier": {"charge_before": 0, "captures": "hole", "zero_phonon_line_eV": 3.69, "relaxation_energy_eV": 2.31, "mean_phonon_energy_meV": null, "huang_rhys_factor": null, "classical_barrier_to_nonradiative_capture_eV": null, "emission_peak_if_radiative_eV": 1.38, "emission_width_at_300_K_eV": 0.85}}, "structure": {"cell": {"a": 3.788, "b": 6.655, "c": 6.503, "alpha": 69.05, "beta": 88.51, "gamma": 87.3}, "sites": [["Zn", "2i", 0.1253, 0.3488, 0.2076], ["Ta", "2i", 0.2494, 0.1603, 0.7856], ["O", "2i", 0.212, 0.384, 0.9021], ["O", "2i", 0.2431, 0.3097, 0.4955], ["O", "2i", 0.2504, 0.9191, 0.1417], ["F", "2i", 0.2679, 0.8665, 0.739]], "relaxed_in": "r²SCAN", "starting_structure": "a calculated one from the Open Quantum Materials Database"}, "ground_state": {"method": "r²SCAN", "program": "our DFT code", "energy_above_hull_meV_per_atom": 33, "magnetic_order": "none"}, "notes_on_the_results": {"notes": ["Charges from +2 to −2 were calculated, in a supercell of 72 atoms whose images lie 9.9 Å apart. There, at one mean-value k-point, away from Γ, VASP relaxed 16 defect structures with PBEsol, and then, with r²SCAN, the best at each charge that the defect held. A relaxation stops, often at its first step in the second functional, once it is predicted to gain under 4 meV more in the first or 8 meV in the second, and that gain is counted. One that runs out of steps may have up to 50 meV left. The size correction (after Kumagai and Oba) uses a static permittivity of 8.0 to 17.6 by axis. Of three sites it is on the one that is lowest at a charge of +2, by 0.47 and 0.68 eV in PBEsol. Its other charges were started only there, and on another site its levels may differ.", "Aligned by the mean electrostatic potential, HSE06's valence-band top lies 0.87 eV below r²SCAN's, and its conduction-band bottom 0.38 eV above r²SCAN's, whose gap is 4.72 eV with the supercell's settings. These values leave out spin–orbit coupling, which narrows the ground state's gap by 0.02 eV. Unless it is said below, a deep level stays put while those edges move, so its depth changes by that edge's shift.", "The level (+2/0) takes more than one electron at once (negative U), and there the charge +1 lies 0.42 eV higher.", "At a charge of +2, one F atom nearby moves 2.7 Å, into the empty site, and then has 1 Ta at 1.94 Å and 1 Zn at 2.00 Å. At a charge of 0, one Zn atom nearby moves 1.1 Å towards the site, and then has 1 O at 2.06 Å and 1 F at 2.14 Å. At a charge of −1, with one unpaired electron and 80% of the atoms' spin on one Ta, one Zn atom nearby moves 1.1 Å towards the site, and then has 1 O at 2.10 Å and 1 F at 2.21 Å. At a charge of −2, with two unpaired electrons and 79% of the atoms' spin on one Ta, one Zn atom nearby moves 1.1 Å towards the site, and then has 1 O at 2.14 Å, 1 F at 2.33 Å and 1 Ta at 2.59 Å.", "These energies put the crystal 33 meV per atom above its competing phases of other formulas, so it is taken as level with them, which narrows the chemical potentials' range or fixes them.", "Where a closed shell's last filled and first empty orbitals lay close in energy and were at least partly localised, our DFT code relaxed it in r²SCAN both without spin and as a triplet. For the charge of −2, where they lay 0.30 eV apart, the triplet was then relaxed in VASP too, and there it lies 0.20 eV lower than the closed shell, and so takes its place. No state with opposed spins and no net moment was sought.", "At a charge of 0 the defect can capture a hole from the valence-band top, which frees 3.69 eV. The atoms then rearrange, by 18.0 amu^½ Å in mass-weighted distance, and give 2.31 eV to phonons, so the emission peaks at 1.38 eV. Of that relaxation, 0.40 eV is the correction for the cell's size, mostly for the ions' polarisation beyond it. The motion and its forces are only those within the cell. An atom moves by 1.5 Å or more, so that distance is too long if a like site lies nearer. By the forces that set off that motion, the phonons' mean energy is 29 meV, and so the Huang–Rhys factor is 79. That makes the band 0.61 eV wide at half its height in the cold, and 0.85 eV at 300 K. The two states' parabolas cross 0.21 eV up, which is the classical barrier to capture without light. Any error in HSE06's gap passes into these energies. This capture is at the level (+1/0), 3.69 eV above the valence-band top and 2.29 eV below the conduction-band bottom. That isn't among the levels above, since the state at a charge of +1 misses being stable by 0.42 eV where it comes nearest. In that state, with one unpaired electron and 79% of the atoms' spin on one Ta, one F atom nearby moves 2.7 Å, into the empty site, and then has 1 Zn at 1.94 Å and 1 Ta at 2.01 Å. One pair of parabolas doesn't describe so long a move, so the phonons' energy, the Huang–Rhys factor and the barrier can't be trusted. The hole is taken from its band's edge, though by this method it first traps itself in this crystal, by 0.71 eV, which would lower the zero-phonon line by as much. In our tests in GaN, this method's emission peaks were 0.15 to 0.9 eV too low.", "That near the conduction-band bottom, and at so high a charge, (−1/−2) may not lie in the gap at all, given the error of the correction for the cell's size.", "With the Fermi level at the conduction-band bottom, F on O's site and a distant vacancy of F together cost 1.6 eV less, so there this vacancy may turn into such a pair.", "F₂ and O₂ are taken as no richer than at 1000 K and 1 bar, and all else is at 0 K. With the Fermi level less than 2.99 eV above the valence-band top its energy is below zero, so it would form until it had pushed the Fermi level back.", "The level (−1/−2) lies inside r²SCAN's own conduction band, and would leave the gap if it moved with that edge to HSE06's. By this method, the last electron at a charge of −2 is bound hardly more deeply, if at all, than one that traps itself in the perfect crystal, which gains 0.56 eV with its self-interaction avoided. So it may belong or pass to the host, and that charge may not be stable. Each charge's spin was chosen at a k-point that splits degenerate levels, and in PBEsol unless another came close there or a triplet was run as above, so a higher one may be the true one. Only the nearest neighbours are listed, so longer bonds may be left out. In such a compound of Ta, HSE06's gap may be too wide as well as too narrow, and the levels' depths err with it. The edges' error also passes into the formation energies of charged states, and of those with a shallow or localised carrier."]}, "run_times": {"this_property": ["Our DFT code, r²SCAN single point (12 atoms, 54 k-points): 10 s on 4 vCPUs (AMD EPYC).", "Our DFT code, HSE06 single point with band energies (12 atoms, 45 k-points, bands at 8 k-points): 94 s on 16 vCPUs (AMD EPYC).", "Our DFT code, r²SCAN single point with band energies (12 atoms, 128 k-points, bands at 4 k-points): 14 s on 4 vCPUs (AMD EPYC).", "Our DFT code, r²SCAN DFPT Γ-point phonons, permittivity and Born charges with their ground state (12 atoms, 54 k-points, further k-points of its own for the field's response): 24 s on 16 vCPUs (AMD EPYC).", "pydefect, finite-size charge corrections, 20 runs: 2 to 4 s each on 4 vCPUs, summing to 48 s.", "Our DFT code, r²SCAN relaxation of a supercell's atoms, to compare its spins, 2 runs (71 atoms, 1 k-point): 2.1 min (3 steps) and 8.4 min (spin-polarised, 6 steps) on 4 vCPUs (Intel Xeon).", "Its runs, timed or not, include those on the perfect crystal, and any on an element, but not those behind its hull of competing phases."]}}